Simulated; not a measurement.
{"formula": "Y3ScO6", "space_group": "Ia-3", "property": "relaxed structure and formation energy", "method": {"name": "r²SCAN", "program": "dft", "known_error": "On oxides and halides in our tests, it missed measured formation enthalpies by 0.07 eV per atom and volumes by 1% on average. Its competing phases and elements may have used one too. Put on one zero, their energies agreed within 0.13 meV per atom in nine of ten, but about one magnetic run in fifty ended in another state."}, "notes": ["A learned potential took the relaxation's first steps, and DFT finished it. No distortion of lower symmetry was looked for, except any that an order of spins or orbitals brings, so the crystal may be unstable against one.", "The hull is built from a list of measured and predicted phases of these elements, in the same method. Most of those were relaxed by a learned potential and then loosely by DFT, which in a few left the potential's cell as it was.", "In our tests the cohesive energies of 22 transition metals missed by 0.4 eV per atom on average, and a compound carries its elements' errors in proportion.", "The formation energy is relative to hcp Y (ferromagnetic in r²SCAN, unlike the real metal; the moments lower that metal by about 40 meV per Y atom), hcp Sc (ferromagnetic in r²SCAN, unlike the real metal; the moments lower that metal by about 40 meV per Sc atom) and O₂ molecules.", "The gap in r²SCAN is typically 20 to 30% too narrow, by our tests."], "structure": {"cell": {"a": 10.421}, "sites": [["Y", "24d", 0.2856, 0, 0.25], ["Sc", "8a", 0, 0, 0], ["O", "48e", 0.0921, 0.1357, 0.6277]], "relaxed_in": "r²SCAN", "before_relaxation": {"source": "an ordered model of a disordered alloy, made by putting other elements into a structure from the Materials Project or the Crystallography Open Database and relaxing it with the learned potential PET-OMat", "space_group": "Ia-3", "cell": {"a": 10.474}, "sites": [["Y", "24d", 0.2855, 0, 0.25], ["Sc", "8a", 0, 0, 0], ["O", "48e", 0.0926, 0.1358, 0.6279]]}}, "values": {"formation_energy_eV_per_atom": -3.844, "energy_above_hull_meV_per_atom": 29, "cohesive_energy_eV_per_atom": 7.19, "band_gap_eV": 4.33, "gap_is_direct": true, "least_direct_gap_eV": 4.33, "density_g_per_cm3": 4.79, "volume_Å3_per_atom": 14.15, "magnetic_order": "none", "dimensions_of_bonding": 3, "is_polar": false, "nearest_neighbours_Å": {"Sc–O": 2.17, "Y–O": 2.25}, "neighbours": {"Y": "6 O (2 at 2.25, 2 at 2.27 and 2 at 2.29 Å)", "Sc": "6 O at 2.17 Å [ScO₆ octahedron, angles 81 to 99°]", "O": "1 Sc at 2.17 Å and 3 Y (1 at 2.25, 1 at 2.27 and 1 at 2.29 Å)"}, "shortest_distances_of_other_pairs_Å": {"Y–Sc": 3.43, "Y–Y": 3.45}, "lowest_mixture_of_other_formulas": [{"formula": "Y2O3", "space_group": "Ia-3", "share_of_atoms": 0.75, "formation_energy_eV_per_atom": -3.871, "structure_is_from": "the Materials Project"}, {"formula": "Sc2O3", "space_group": "Ia-3", "share_of_atoms": 0.25, "formation_energy_eV_per_atom": -3.857, "structure_is_from": "the Materials Project"}], "energy_above_that_mixture_meV_per_atom": 24}, "notes_on_the_results": {"notes": ["Through its 6 O, Y shares edges with 4 Y and 2 Sc, and corners with 4 Y (Y–O–Y 123°) and 2 Sc. Through its 6 O, Sc shares edges with 6 Y, and corners with 6 Y.", "The crystal lies 29 meV per atom above another structure of this formula, one built by analogy with a form of Ho₃ScO₆, in space group R-3. That structure has a formation energy of −3.873 eV per atom and 14.1 Å³ per atom, and is listed with 20 atoms in its primitive cell. On its own mesh of k-points, that structure's gap is 5.2 eV in r²SCAN.", "No moments survive from a start with parallel spins.", "The band gap is direct, at Γ. The valence bands are as high at a point near k = (0.27, 0, 0), to within 0.01 eV. Here k is in the reciprocal axes of the conventional cell."]}, "run_times": {"relaxation_and_ground_state": ["The learned potential PET-MAD, first guess at the structure, which DFT may not use (40 atoms): 12 s on 4 vCPUs (Intel Xeon).", "r²SCAN single point, 2 runs (40 atoms): 16 s (3×3×3 k-mesh, spin-polarised) and 20 s (4×4×4 k-mesh) on 4 vCPUs (AMD EPYC).", "r²SCAN relaxation (40 atoms, 3×3×3 k-mesh, 4 steps): 9 s on 16 vCPUs (AMD EPYC).", "r²SCAN single point with band energies, 2 runs (40 atoms, 3×3×3 k-mesh): 12 s (bands at 25 k-points) and 15 s (bands at 12 k-points) on 16 vCPUs.", "Together these used 13 vCPU-minutes."]}}